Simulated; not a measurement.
{"formula": "Cu2P2O7", "space_group": "C2/m", "property": "altermagnetism and spin splitting", "method": {"name": "r²SCAN+U (U = 3 eV on Cu)", "program": "dft", "known_error": "Its classing of a given order agreed with a second analysis for all 137 antiferromagnets in our tests, so it is as sure as the calculated order and structure."}, "notes": ["These values belong to the calculated collinear order, which may well not be the real one, and another order would have others.", "The remaining notes are on the crystal's structure and ground state.", "In our tests on ten oxides and oxychlorides of divalent Cu, the gap in r²SCAN with a U missed measured ones by 0.4 eV on average, and was from 1.0 too narrow to 0.4 too wide.", "r²SCAN+U can choose the wrong magnetic order, or give one to a crystal that really has none."], "values": {"is_altermagnet": false, "largest_spin_moment_within_a_sphere_μB": 0.76}, "structure": {"cell": {"a": 6.893, "b": 8.129, "c": 4.571, "beta": 109.56}, "sites": [["Cu", "4g", 0, 0.3119, 0], ["P", "4i", 0.2008, 0, 0.4081], ["O", "2c", 0, 0, 0.5], ["O", "4i", 0.3794, 0, 0.7209], ["O", "8j", 0.204, 0.1549, 0.2269]], "relaxed_in": "r²SCAN+U (U = 3 eV on Cu)", "starting_structure": "a calculated one from the Materials Project"}, "ground_state": {"method": "r²SCAN+U", "program": "dft", "energy_above_hull_meV_per_atom": 0, "magnetic_order": "antiferromagnetic"}, "notes_on_the_results": {"notes": ["In the calculated order, spins are opposed in all of the Cu–Cu pairs at 3.06 Å and in all at 3.59 Å. The real crystal's pattern can be another.", "It isn't an altermagnet, since a translation takes one spin's atoms to the other's, which makes the two spins' bands the same at every k-point. None of the orders that were searched is one.", "The remaining notes are on the crystal's structure and ground state.", "The crystal's relaxation began in space group C2 with 11 atoms in the primitive cell, and ended within 0.03 Å of the higher symmetry of space group C2/m."]}}